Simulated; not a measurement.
{"formula": "CaCrSi4O10", "space_group": "P4/ncc", "property": "magnetic ground state among collinear orders", "method": {"name": "r²SCAN+U (U = 1 eV on Cr)", "program": "dft", "known_error": "On oxides and halides with a U in our tests, it told rightly whether a magnet has a net moment or is an antiferromagnet in 158 of 184, missed measured ordered moments by 0.3 μB on average, and gave an order to 10 of 11 that really have none. Its competing phases and elements may have used one too. Put on one zero, their energies agreed within 0.13 meV per atom in nine of ten, but about one magnetic run in fifty ended in another state."}, "notes": ["The moments are spins alone, and a site's is that within a sphere whose radius is about 0.4 of its atom's shortest bond.", "In our tests on oxides, the gap in r²SCAN with a U missed measured ones by 0.5 eV on average, and was about as often too wide as too narrow."], "caution": "Some of these results are doubtful; see the notes after them.", "structure": {"origin_choice": 2, "cell": {"a": 7.389, "c": 15.155}, "sites": [["Ca", "4b", 0.75, 0.25, 0], ["Cr", "4c", 0.25, 0.25, 0.0795], ["Si", "16g", 0.0022, 0.0781, 0.3526], ["O", "8f", 0.5428, 0.4572, 0.25], ["O", "16g", 0.0004, 0.1457, 0.0815], ["O", "16g", 0.0004, 0.2043, 0.8729]], "relaxed_in": "r²SCAN+U (U = 1 eV on Cr)", "starting_structure": "a measured one from the Crystallography Open Database"}, "values": {"magnetic_order": "antiferromagnetic", "kind_of_order_is_decided_in_this_method": false, "net_moment_μB_per_formula_unit": 0.0, "site_moments_μB": {"Cr": [3.02, -3.02]}, "list_of_orders": [{"order": "the ground state's order (spins opposed in all of the Cr–Cr pairs at 5.75 Å, all at 7.35 Å and none at 7.39 Å)", "energy_meV_per_magnetic_atom": -0.3}, {"order": "spins opposed in all of the Cr–Cr pairs at 5.75 Å, none at 7.35 Å and none at 7.39 Å", "energy_meV_per_magnetic_atom": -0.3}, {"order": "spins opposed in half of the Cr–Cr pairs at 5.75 Å, half at 7.35 Å and all at 7.39 Å", "energy_meV_per_magnetic_atom": -0.2}, {"order": "spins opposed in half of the Cr–Cr pairs at 5.75 Å, half at 7.35 Å and none at 7.39 Å", "energy_meV_per_magnetic_atom": -0.2}, {"order": "parallel spins", "energy_meV_per_magnetic_atom": 0}]}, "ground_state": {"method": "r²SCAN+U", "program": "dft", "energy_above_hull_meV_per_atom": 24}, "notes_on_the_results": {"notes": ["By their coarse meshes of k-points, the list's energies can be several meV off.", "The lowest orders that were compared lie within 1 meV per magnetic atom of each other, so in this method the crystal would order only below about 10 K, if at all, unless other pairs of spins couple more strongly.", "The lowest calculated mixture of competing phases rests on the fitted energy of Cr, with which that metal's compounds are usually off by 0.1 eV for each of its atoms, and seldom by over 0.3. Alloys and other metal-rich compounds of Cr are left out in r²SCAN+U, and one of them might lower the mixture.", "The magnetic order is undecided, since the lowest states are too close to rank with confidence. One of them has a net moment of 2.0 μB per formula unit, and the values are for another. Spins are opposed in all of the Cr–Cr pairs at 5.75 Å and in all at 7.35 Å. The spins form alternating (100) layers, 3.7 Å apart.", "This is the lowest state found from seven collinear starts. The list's distances and energies, per Cr, are from rougher runs with fewer k-points, on the structure relaxed from parallel spins. With the full k-points, and relaxed only where that promised a gain, this state lies 0.3 meV per Cr below parallel spins. Relaxing this order promised next to no gain, so its structure is the one to which the parallel start relaxed. The gap depends on the order: in r²SCAN+U and on the same k-points, another state, with a net moment of 2.0 μB per formula unit, has a gap that is 0.14 eV narrower. In the rougher runs, an opposed order at −0.3 meV per Cr has a gap in r²SCAN+U that is 0.24 eV wider than parallel spins'. The list leaves out further states, from −0.2 up.", "The electrons with a U may settle in several states, and this is the lowest that a search found in this cell."]}}